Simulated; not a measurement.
{"material": "amorphous SiO₂/largely crystalline HfO₂ with an oxide layer of 75% Ca and 25% Sr", "family": "dipole layers between amorphous silica and largely crystalline hafnia", "design": {"dopant": "Sr", "codopant": "Ca", "share": 75}, "added_cations_1e14_per_cm2": {"Ca": 5.44, "Sr": 1.81}, "method": "Learned potentials made this structure. NEP89 quenched the two films, and PET-MAD relaxed them, and then, with every mass set to 25 u, melted the middle of the stack at 5000 K, held it at 3200 K for 4.5 ps, cooled it to 1400 K in 9 ps and then to 100 K, and relaxed it. r²SCAN at 500 eV (PAW, Γ point, dipole correction) then relaxed it for up to 12 steps, towards 0.12 eV/Å. Atoms tagged 0 stayed where the potentials put them, and those tagged 2 moved as one body. The undoped stacks' and crystalline oxides' values were calculated beforehand in the DFT code, with the same PAW files. A threshold shift is the vacuum step of a blank, which is the same stack with a layer of HfO₂, less this stack's.", "check_against_measurements": "This method missed its check: for six elements, differences between mean shifts were 0.32 V off, where 0.25 was allowed and predicting no change gives 0.44. That supports a large change's direction, and not its size. The other quantities are unchecked. No measured shift was compared for Ca. Measured with Sr alone, in other stacks: the most negative of five caps of unknown dose (Kirsch et al., Applied Physics Letters, 2008), whose shifts were 0.25 to 0.6 V in size (Sivasubramani et al., VLSI Symposium 2007).", "limits": "There is no silicon channel, gate metal or fixed charge, and the layer was put at the interface by hand. The potentials have no explicit long-range electrostatics. PET-MAD's energies favour large dipoles more than r²SCAN's do, so it probably exaggerates differences between layers. The slab's free faces can set its gap. The melt's height is fixed by an assumed volume for each oxide, which the added thickness mostly repeats.", "note": "This is one small glass. Its step scatters from glass to glass by 0.6 to 1.2 V, depending on the layer, so only the mean of many is a prediction. A state's shares are as the DFT code divides it among the atoms, and another division would give other shares.", "zero_of_the_shifts": "The blank only adds HfO₂ to HfO₂, which should shift nothing, yet its vacuum step lies 0.26 ± 0.05 V from that of the stack with no layer, for an unknown cause. So the zero of these shifts is unsure by about that much, and those from the blank were mostly more negative than the measured ones.", "threshold_shift_of_all_cells_V": {"mean": -0.994, "standard_error": 0.088, "cells": 128, "mean_from_the_stack_with_no_layer": -0.729}, "r2SCAN": {"vacuum_step_hafnia_less_silica_eV": 0.128, "slab_gap_eV": 3.836, "highest_filled_state_shares": {"O": 0.9, "Si": 0.0, "Hf": 0.02, "Ca": 0.06, "Sr": 0.02}, "lowest_empty_state_shares": {"O": 0.68, "Si": 0.2, "Hf": 0.02, "Ca": 0.08, "Sr": 0.03}, "threshold_shift_V": -1.183, "largest_force_left_eV_per_angstrom": 0.112, "dopants": {"Ca": {"effective_coordination_number": 4.78, "oxygen_bond_angstrom": 2.324, "share_of_its_oxygens_on_Si": 0.44, "share_of_its_oxygens_on_Hf": 0.64}, "Sr": {"effective_coordination_number": 5.32, "oxygen_bond_angstrom": 2.548, "share_of_its_oxygens_on_Si": 0.4, "share_of_its_oxygens_on_Hf": 0.7}}, "Si_O_Si_bridges": 43, "oxygens_on_one_Si": 10, "O_O_bonds": 0}, "structure_from_the_learned_potentials": {"cell_angstrom": [10.5, 10.5, 29.0], "elements": "O Si O O O Si Si Si Si O O Si O O Si O O Si O O O Si O O O O O Si Si Si O O O O O Si O Si O Si O O O Si Si O O O Si Si O O Si O Si O O O O O O Si O O Si O O O O O O Si Hf O O Hf O Hf O Hf O O Hf O Hf O O O O O Hf Hf Hf O O Hf O O O Hf O Hf O Hf O O O O Hf Hf Hf Hf O Hf O O O Hf O O O O O Hf O Hf O O O O Hf O O O O Hf O O O O O Hf O O O Ca O O O Ca O Ca Ca Ca O Ca O Sr O Sr", "tags": "0001011010000111101011011110001101000101110000011001111010000110010101112222112111222211111122212211222211112211122221122121221111122111212222111111111111111111", "positions_angstrom": [[9.705, 2.914, 5.412], [5.353, 4.503, 6.823], [2.316, 9.972, 5.937], [5.857, 3.716, 10.795], [0.91, 6.389, 7.753], [8.883, 2.304, 16.093], [3.721, 9.592, 10.946], [0.956, 6.766, 6.153], [2.516, 7.201, 11.553], [6.154, 0.969, 8.018], [7.594, 1.298, 5.85], [10.492, 2.656, 8.562], [0.578, 3.699, 7.467], [7.88, 8.173, 10.786], [4.692, 2.622, 11.251], [1.573, 7.146, 10.238], [1.789, 8.023, 12.706], [9.18, 1.547, 6.189], [5.104, 9.98, 10.205], [6.654, 5.392, 6.444], [0.672, 4.487, 11.665], [2.45, 9.307, 13.446], [1.204, 1.643, 8.94], [7.87, 0.136, 11.662], [9.676, 9.288, 12.419], [5.262, 2.044, 12.62], [8.331, 3.06, 14.766], [7.882, 5.614, 7.449], [3.874, 9.891, 6.473], [2.011, 6.292, 8.938], [0.1, 2.259, 16.09], [6.564, 6.133, 10.218], [5.508, 2.968, 6.306], [2.91, 5.696, 12.017], [10.183, 0.298, 5.839], [0.75, 9.684, 6.402], [4.953, 0.424, 5.771], [7.976, 6.896, 9.808], [9.308, 1.839, 7.787], [2.203, 4.482, 11.142], [2.35, 10.036, 10.193], [3.174, 3.263, 11.593], [0.666, 5.363, 5.33], [6.073, 1.426, 6.453], [3.725, 6.947, 6.636], [9.153, 5.271, 6.604], [5.13, 4.514, 8.444], [2.264, 4.792, 9.554], [9.653, 4.567, 10.946], [10.303, 4.247, 6.146], [4.221, 5.457, 6.178], [9.847, 3.397, 9.826], [1.075, 0.074, 9.341], [10.224, 10.484, 10.202], [6.288, 4.673, 9.565], [3.804, 10.355, 8.038], [9.902, 1.615, 12.311], [2.442, 7.147, 5.7], [4.506, 8.368, 6.399], [0.769, 9.697, 8.036], [0.193, 8.203, 5.936], [8.066, 9.038, 12.154], [7.391, 8.546, 13.514], [7.91, 7.113, 8.1], [4.909, 0.551, 8.987], [3.857, 7.989, 11.133], [7.689, 4.542, 8.67], [4.394, 1.823, 9.857], [3.37, 6.848, 8.232], [3.469, 10.174, 12.464], [9.322, 6.032, 10.22], [9.572, 0.237, 11.64], [0.91, 6.642, 23.231], [0.901, 2.64, 21.663], [0.909, 5.166, 21.847], [4.408, 1.388, 23.244], [9.896, 8.908, 15.864], [2.876, 10.366, 18.505], [2.659, 5.492, 23.663], [0.806, 3.116, 19.561], [4.412, 6.263, 17.63], [1.059, 9.292, 18.059], [6.157, 4.052, 22.137], [6.159, 0.24, 23.67], [0.906, 1.385, 23.243], [7.905, 10.419, 21.849], [7.816, 8.871, 17.864], [3.966, 3.442, 17.527], [7.407, 0.897, 18.946], [2.622, 9.156, 20.085], [1.348, 9.075, 16.013], [4.302, 2.818, 19.386], [7.908, 6.641, 23.234], [4.404, 7.889, 21.656], [0.908, 10.42, 21.842], [2.514, 5.645, 17.372], [2.656, 2.682, 23.618], [7.903, 2.642, 21.658], [9.732, 6.756, 19.048], [7.9, 8.982, 15.692], [6.16, 7.931, 23.611], [7.907, 1.39, 23.242], [4.408, 10.416, 21.855], [2.658, 4.05, 22.142], [2.728, 3.863, 20.105], [4.642, 0.895, 18.853], [2.161, 1.748, 18.687], [2.461, 6.671, 19.258], [6.157, 9.303, 22.139], [9.657, 9.306, 22.128], [6.144, 10.097, 18.208], [2.151, 2.692, 16.611], [4.346, 8.884, 18.016], [4.408, 6.636, 23.238], [2.651, 7.934, 23.609], [9.65, 2.686, 23.62], [7.903, 7.891, 21.649], [0.814, 7.855, 19.551], [2.345, 4.54, 15.698], [9.659, 5.497, 23.661], [4.407, 5.165, 21.848], [7.278, 7.15, 15.861], [9.658, 7.937, 23.599], [4.538, 7.422, 19.398], [4.404, 2.638, 21.658], [2.656, 9.302, 22.134], [6.116, 8.992, 19.959], [1.925, 7.248, 16.406], [9.573, 4.052, 20.079], [9.94, 1.703, 19.257], [8.029, 7.671, 19.523], [9.659, 0.242, 23.659], [6.158, 5.49, 23.662], [9.624, 9.099, 20.06], [1.192, 4.153, 17.914], [8.132, 2.667, 19.418], [2.653, 0.24, 23.662], [5.387, 5.442, 14.763], [7.907, 5.169, 21.846], [0.91, 7.891, 21.645], [6.154, 2.683, 23.613], [9.656, 4.054, 22.142], [6.16, 3.556, 19.732], [2.585, 0.246, 16.533], [2.901, 2.214, 14.778], [4.386, 0.536, 14.818], [8.457, 0.723, 16.141], [8.515, 4.34, 12.022], [6.014, 9.858, 16.101], [9.508, 10.418, 18.127], [3.362, 8.864, 14.688], [4.892, 7.552, 15.781], [3.766, 4.239, 14.047], [7.686, 2.371, 12.742], [6.387, 6.519, 19.286], [0.792, 1.864, 13.945], [1.278, 10.161, 14.106], [7.459, 5.862, 13.81], [8.261, 3.137, 17.412], [6.382, 4.943, 17.165]]}, "structure_after_r2SCAN": {"cell_angstrom": [10.5, 10.5, 29.0], "elements": "O Si O O O Si Si Si Si O O Si O O Si O O Si O O O Si O O O O O Si Si Si O O O O O Si O Si O Si O O O Si Si O O O Si Si O O Si O Si O O O O O O Si O O Si O O O O O O Si Hf O O Hf O Hf O Hf O O Hf O Hf O O O O O Hf Hf Hf O O Hf O O O Hf O Hf O Hf O O O O Hf Hf Hf Hf O Hf O O O Hf O O O O O Hf O Hf O O O O Hf O O O O Hf O O O O O Hf O O O Ca O O O Ca O Ca Ca Ca O Ca O Sr O Sr", "tags": "0001011010000111101011011110001101000101110000011001111010000110010101112222112111222211111122212211222211112211122221122121221111122111212222111111111111111111", "positions_angstrom": [[9.705, 2.914, 5.412], [5.353, 4.503, 6.823], [2.316, 9.972, 5.937], [5.847, 3.719, 10.785], [0.91, 6.389, 7.753], [8.857, 2.746, 16.01], [3.753, 9.578, 10.916], [0.956, 6.766, 6.153], [2.486, 7.247, 11.543], [6.154, 0.969, 8.018], [7.594, 1.298, 5.85], [10.492, 2.656, 8.562], [0.578, 3.699, 7.467], [7.851, 8.209, 10.762], [4.684, 2.636, 11.262], [1.556, 7.164, 10.221], [1.785, 8.11, 12.681], [9.18, 1.547, 6.189], [5.134, 9.952, 10.166], [6.654, 5.392, 6.444], [0.648, 4.49, 11.657], [2.447, 9.414, 13.399], [1.204, 1.643, 8.94], [7.849, 0.208, 11.581], [9.588, 9.328, 12.436], [5.253, 2.07, 12.635], [8.329, 3.552, 14.699], [7.882, 5.614, 7.449], [3.874, 9.891, 6.473], [2.011, 6.292, 8.938], [0.068, 2.673, 15.985], [6.553, 6.15, 10.191], [5.508, 2.968, 6.306], [2.855, 5.737, 12.023], [10.183, 0.298, 5.839], [0.75, 9.684, 6.402], [4.953, 0.424, 5.771], [7.966, 6.918, 9.808], [9.308, 1.839, 7.787], [2.185, 4.499, 11.151], [2.376, 10.028, 10.167], [3.173, 3.293, 11.576], [0.666, 5.363, 5.33], [6.073, 1.426, 6.453], [3.725, 6.947, 6.636], [9.153, 5.271, 6.604], [5.13, 4.514, 8.444], [2.255, 4.802, 9.56], [9.632, 4.584, 10.925], [10.303, 4.247, 6.146], [4.221, 5.457, 6.178], [9.85, 3.412, 9.81], [1.084, 0.073, 9.351], [10.268, 10.514, 10.26], [6.289, 4.68, 9.568], [3.804, 10.355, 8.038], [9.835, 1.666, 12.35], [2.442, 7.147, 5.7], [4.506, 8.368, 6.399], [0.769, 9.697, 8.036], [0.193, 8.203, 5.936], [7.976, 9.12, 12.114], [7.247, 8.733, 13.471], [7.91, 7.113, 8.1], [4.909, 0.551, 8.987], [3.856, 7.974, 11.108], [7.689, 4.542, 8.67], [4.394, 1.803, 9.881], [3.37, 6.848, 8.232], [3.537, 10.187, 12.417], [9.32, 6.057, 10.206], [9.544, 0.283, 11.665], [0.854, 7.09, 23.141], [0.846, 3.088, 21.572], [0.854, 5.613, 21.757], [4.352, 1.836, 23.153], [9.832, 9.375, 15.757], [2.82, 10.768, 18.383], [2.604, 5.939, 23.573], [0.75, 3.505, 19.485], [4.338, 6.71, 17.546], [0.99, 9.713, 17.974], [6.102, 4.499, 22.047], [6.104, 0.687, 23.579], [0.851, 1.832, 23.152], [7.85, 10.866, 21.758], [7.768, 9.291, 17.765], [3.925, 3.878, 17.485], [7.349, 1.325, 18.8], [2.574, 9.599, 19.987], [1.275, 9.397, 15.956], [4.246, 3.207, 19.33], [7.853, 7.088, 23.143], [4.349, 8.336, 21.565], [0.852, 10.868, 21.751], [2.449, 6.036, 17.358], [2.601, 3.129, 23.527], [7.848, 3.089, 21.567], [9.662, 7.18, 19.006], [7.84, 9.295, 15.62], [6.105, 8.379, 23.52], [7.852, 1.837, 23.151], [4.353, 10.864, 21.764], [2.602, 4.497, 22.051], [2.668, 4.279, 20.006], [4.586, 1.315, 18.716], [2.102, 2.153, 18.56], [2.409, 7.1, 19.219], [6.102, 9.751, 22.048], [9.601, 9.753, 22.037], [6.087, 10.507, 18.102], [2.116, 3.12, 16.54], [4.286, 9.313, 17.922], [4.353, 7.084, 23.148], [2.596, 8.382, 23.518], [9.595, 3.133, 23.529], [7.848, 8.339, 21.558], [0.744, 8.284, 19.47], [2.368, 4.952, 15.642], [9.603, 5.944, 23.571], [4.352, 5.612, 21.758], [7.318, 7.454, 15.87], [9.603, 8.384, 23.508], [4.458, 7.879, 19.33], [4.349, 3.085, 21.568], [2.601, 9.75, 22.043], [6.063, 9.447, 19.862], [1.632, 7.549, 16.436], [9.53, 4.466, 19.977], [9.879, 2.086, 19.222], [7.971, 8.114, 19.452], [9.604, 0.689, 23.569], [6.103, 5.937, 23.571], [9.565, 9.539, 19.96], [1.12, 4.536, 17.819], [8.093, 3.066, 19.353], [2.598, 0.687, 23.572], [5.472, 5.672, 14.789], [7.852, 5.616, 21.756], [0.855, 8.338, 21.554], [6.099, 3.13, 23.522], [9.6, 4.501, 22.052], [6.101, 3.972, 19.622], [2.524, 0.578, 16.404], [2.862, 2.576, 14.712], [4.274, 0.792, 14.734], [8.384, 1.185, 15.984], [8.467, 4.365, 11.963], [5.978, 10.19, 15.975], [9.446, 10.854, 18.007], [3.277, 9.013, 14.706], [4.984, 7.793, 15.642], [3.804, 4.548, 14.05], [7.663, 2.456, 12.819], [6.307, 6.966, 19.244], [0.8, 2.082, 13.896], [1.308, 10.382, 13.944], [7.656, 5.878, 14.005], [8.255, 3.559, 17.342], [6.28, 5.293, 17.253]]}, "run_times": ["melt and quench of 2 cells with the learned potential PET-MAD, 64 runs (160 atoms): 1,913 to 5,039 s each on 4 vCPUs (AMD EPYC, Intel Xeon).", "r²SCAN relaxation, 128 runs (160 atoms): 140 to 830 s each on 16 vCPUs (AMD EPYC, Intel Xeon).", "HSE06 single point, 4 runs (160 atoms): 437 to 638 s each on 16 vCPUs (AMD EPYC)."]}